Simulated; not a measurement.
{"formula": "HgCrCl3", "space_group": "R-3", "property": "relaxed structure and formation energy", "method": {"name": "r²SCAN+U+rVV10 (U = 1 eV on Cr)", "program": "our DFT code", "known_error": "On oxides and halides with a U in our tests, it missed measured formation enthalpies by 0.03 eV per atom and volumes by 2% on average. Its competing phases and elements may have used any of our builds. Put on one zero, their energies agreed within 0.13 meV per atom in nine of ten, but about one magnetic run in fifty ended in another state."}, "notes": ["A learned potential took the relaxation's first steps, and DFT finished it. No distortion of lower symmetry was looked for, except any that an order of spins or orbitals brings, so the crystal may be unstable against one.", "The values with spin–orbit coupling rest on a further run, with no atom moved and the spins started along c. All the others leave it out. In our tests on six compounds, our DFT code and VASP differed by 0.01 eV per atom on average in the coupling's effect on the formation energy.", "The hull is built from a list of measured and predicted phases of these elements, in the same method. Most of those were relaxed by a learned potential and then loosely by DFT, which in a few left the potential's cell as it was.", "The energies of the metals with a U, and of O₂, F₂ and Cl₂, each have a shift that is fitted to measured formation enthalpies.", "The formation energy is relative to solid Hg, Cr's fitted energy and Cl₂'s fitted energy.", "Our list of phases has no other structure of this formula, so none was compared.", "r²SCAN+U+rVV10 can choose the wrong magnetic order, or give one to a crystal that really has none."], "caution": "Some of these results are doubtful; see the notes after them.", "values": {"formation_energy_eV_per_atom": -1.065, "energy_above_hull_meV_per_atom": 78, "band_gap_eV": 0.0, "states_at_fermi_level_per_eV_per_atom": 0.16, "unenhanced_sommerfeld_coefficient_mJ_per_K2_per_mol_of_atoms": 0.38, "density_g_per_cm3": 4.47, "volume_Å3_per_atom": 26.68, "magnetic_order": "ferromagnetic", "kind_of_order_is_decided_in_this_method": false, "net_moment_μB_per_formula_unit": 3.01, "formation_energy_with_spin_orbit_eV_per_atom": -1.048, "band_gap_with_spin_orbit_eV": 0.0, "states_at_fermi_level_with_spin_orbit_per_eV_per_atom": 0.15, "dimensions_of_bonding": 2, "is_polar": false, "nearest_neighbours_Å": {"Cr–Cl": 2.35, "Hg–Hg": 3.43}, "neighbours": {"Hg": "3 Hg at 3.43 Å", "Cr": "6 Cl at 2.35 Å [CrCl₆ octahedron, angles 86 to 93°]", "Cl": "2 Cr at 2.35 Å (94° apart)"}, "shortest_distances_of_other_pairs_Å": {"Cr–Cr": 3.43}, "lowest_mixture_of_other_formulas": [{"formula": "CrCl3", "space_group": "R-3", "share_of_atoms": 0.8, "formation_energy_eV_per_atom": -1.428, "structure_is_from": "the Materials Project"}, {"formula": "Hg", "share_of_atoms": 0.2}], "energy_above_that_mixture_meV_per_atom": 78}, "structure": {"cell": {"a": 5.936, "c": 26.228}, "sites": [["Hg", "6c", 0, 0, 0.1641], ["Cr", "6c", 0, 0, 0.3331], ["Cl", "18f", 0.001, 0.3523, 0.0514]], "relaxed_in": "r²SCAN+U+rVV10 (U = 1 eV on Cr)", "before_relaxation": {"source": "a calculated one from the Alexandria database", "space_group": "R-3", "cell": {"a": 6.046, "c": 29.139}, "sites": [["Hg", "6c", 0, 0, 0.1646], ["Cr", "6c", 0, 0, 0.3333], ["Cl", "18f", 0.0001, 0.3589, 0.046]]}}, "notes_on_the_results": {"notes": ["The states at the Fermi level are averaged over about 0.1 eV. Its bands overlap so little that this average may be what gives it most of them, so they and the Sommerfeld coefficient are only rough.", "Another state ties with parallel spins, which are shown by convention.", "Through its 6 Cl, Cr shares edges with 3 Cr. That count leaves out Hg.", "The strongest bonds, judged by their lengths, form layers, and the shortest contact between those is Hg–Cl at 3.62 Å.", "The magnetic order is undecided, since the lowest states are too close to rank with confidence.", "Occupations of the d shells' natural orbitals, out of 1 for each spin, with U = 1 eV on Cr: Cr, majority 0.99 × 2, 0.98, 0.39 × 2 and minority 0.25 × 2, 0.08 × 3.", "The electrons with a U may settle in several states, and this is the lowest that a search found in this cell.", "It has no gap, as the valence and conduction bands overlap, by at least 0.08 eV.", "With spin–orbit coupling it has no gap, as the valence and conduction bands, of both spins together, overlap by at least 0.03 eV. Without it there is none, as they overlap by at least 0.08 eV. The two overlaps come from different k-points, so a change in them needn't all be the coupling's.", "The crystal comes out as a metal with its U, which suits insulators: a U favours moments, and an order of charges or orbitals that would open a gap can be missed."]}, "run_times": {"relaxation_and_ground_state": ["The learned potential PET-OMat, first guess at the structure, which DFT may not use (10 atoms): 9 s on 4 vCPUs (AMD EPYC).", "Our DFT code, r²SCAN+U+rVV10 single point, 17 runs (10 atoms): from 9 s (25 k-points, spin-polarised, light settings) to 58 s (32 k-points, spin-polarised) on 4 vCPUs (Intel Xeon), summing to 8.5 min.", "Our DFT code, r²SCAN+U+rVV10 single point, 16 runs (spin-polarised, light settings): from 4 s (10 atoms, 98 k-points) to 51 s (40 atoms, 64 k-points) on 16 vCPUs, summing to 4.6 min.", "Our DFT code, r²SCAN+U+rVV10 search for the lowest filling of the orbitals, 2 runs (10 atoms, 16 k-points, spin-polarised, light settings): 22 to 41 s each on 4 vCPUs (Intel Xeon).", "Our DFT code, r²SCAN+U+rVV10 relaxation, 4 runs (spin-polarised): from 14 s (10 atoms, 196 k-points, 7 steps) to 32 s (10 atoms, 196 k-points, 2 steps) on 16 vCPUs, summing to 88 s.", "Our DFT code, r²SCAN+U+rVV10 single point with band energies, 3 runs (10 atoms, 392 k-points, spin-polarised): from 17 s (bands at 18 k-points) to 30 s (bands at 148 k-points) on 16 vCPUs (Intel Xeon), summing to 66 s.", "Our DFT code, r²SCAN+U+rVV10 single point with density of states (10 atoms, 81 k-points, 648-point k-mesh for the density of states, spin-polarised): 21 s on 16 vCPUs (Intel Xeon).", "Our DFT code, r²SCAN+U+rVV10+SOC single point with density of states (10 atoms, 81 k-points, 648-point k-mesh for the density of states): 65 s on 16 vCPUs (Intel Xeon).", "Our DFT code, r²SCAN+U+rVV10+SOC single point with band energies (10 atoms, 81 k-points, bands at 14 k-points): 22 s on 16 vCPUs (Intel Xeon).", "Together these used 3.0 vCPU-hours."]}}